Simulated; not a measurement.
{"material": "amorphous Hf₀.₈Ca₀.₂O₁.₈ on 4H-SiC", "family": "amorphous insulators on GaN and silicon carbide", "design": {"channel": "4H-SiC", "host": "Hf", "guest": "Ca", "share": 0.2, "nitrogen": 0}, "what": "one periodic stack of amorphous Hf₀.₈Ca₀.₂O₁.₈ and 4H-SiC(0001), with two interfaces", "formula": "Ca7Hf28C120H24O75Si120", "method": "Quenched from the melt with the learned potential PET-MAD, and partly relaxed in r²SCAN with the channel's inner planes held. The barriers use this stack's line-up, HSE06 edges for the channel, and dielectric-dependent PBE0 edges for the vibrating glass. The channel is two mirrored halves, whose backs are capped with hydrogen and face each other across a gap.", "check_against_measurements": {"summary": "Barriers for holes were compared with 18 photoemission values from three groups, mostly of simple oxides on GaN. A change of insulator within one group's values was 0.63 eV off, against 1.03 eV for predicting no change, but among the metal oxides alone it was hardly better than predicting no change. Barriers for electrons failed the same check (1.6 eV off, no better than no change), and oxynitrides, the interface's own dipole and the other properties are unchecked.", "properties": {"barrier for holes": {"bar": "missed, with an error in a change of 0.63 eV, where 0.5 was allowed and predicting no change gives 1.03", "least_change_taken_as_resolved": "0.65 eV"}}, "failed": {"barrier for electrons": "an error in a change of 1.63 eV, against a bar of 0.50 and 1.60 for predicting no change"}}, "known_limit": "Against 12 measured cases on GaN and SiC, ten of this method's conduction edges were within about 0.8 eV, as often high as low. MgO's was about 3 eV too low, and that of an oxide of Al and Ti 1.5 eV too high. So a change in the barrier for electrons between insulators was no better than predicting none.", "caveats": ["By our own rule, a cell is partly crystallised if its cations' strongest Bragg peak is over half a perfect crystal's. Glassy ones have 0.15 to 0.4 of it, and some lie between.", "The hybrid's gaps of these glasses can miss those of real films by about 2 eV either way. Silica's is 9.9 eV against a measured 8.9 (Afanas'ev and Stesmans, 2000), and MgO's barriers on GaN are 2.3 eV for holes and 0.1 for electrons, against a measured 1.2 and 2.8 (Supardan and colleagues, 2019)."], "against_photoemission": "This very pair wasn't compared. In the check's HfO₂ on 4H-SiC, the insulator's conduction edge over the channel's valence edge is 0.23 eV above one group's measured value, and the barrier for holes is 0.57 eV above one group's measured value. This design may miss by another amount.", "quench_ps": 13.8, "partly_crystallised": false, "strongest_bragg_peak_of_the_cations": 0.365, "barriers_ev": {"electrons": 0.874, "holes": 2.225}, "r2scan_gap_at_one_k_point_ev": 2.801, "largest_force_left_ev_angstrom": 0.053, "structure_from_learned_potential": {"lattice_angstrom": [[9.228, 5.328, 0.0], [-9.228, 5.328, 0.0], [0.0, 0.0, 44.167]], "sites_fractional": [["Si", 1.0, 0.5005, 0.622], ["Si", 0.1681, 0.8348, 0.6199], ["Si", 0.0005, 0.0016, 0.6199], ["Si", 0.1643, 0.3331, 0.6214], ["Si", 0.3298, 0.6686, 0.6222], ["Si", 0.3348, 0.1695, 0.6214], ["Si", 0.4986, 0.4998, 0.6207], ["Si", 0.6666, 0.834, 0.6188], ["Si", 0.4996, 0.0003, 0.6208], ["Si", 0.6647, 0.3317, 0.6209], ["Si", 0.8345, 0.6704, 0.6208], ["Si", 0.8331, 0.1672, 0.6208], ["C", 0.1653, 0.6673, 0.6065], ["C", 0.3342, 0.0019, 0.6068], ["C", 0.167, 0.1689, 0.6067], ["C", 0.3303, 0.5014, 0.6076], ["C", 0.497, 0.8326, 0.6068], ["C", 0.5002, 0.3341, 0.6061], ["C", 0.6662, 0.6662, 0.6063], ["C", 0.8344, 0.0019, 0.606], ["C", 0.6664, 0.1653, 0.6064], ["C", 0.8331, 0.5008, 0.6077], ["C", 0.0019, 0.8359, 0.606], ["C", 0.9993, 0.3336, 0.6069], ["Si", 0.1663, 0.6665, 0.5638], ["Si", 0.3337, 0.0006, 0.5637], ["Si", 0.1669, 0.1674, 0.5637], ["Si", 0.3324, 0.5003, 0.5641], ["Si", 0.4988, 0.8329, 0.5637], ["Si", 0.5001, 0.3334, 0.5637], ["Si", 0.6665, 0.6661, 0.5635], ["Si", 0.8338, 0.0007, 0.5633], ["Si", 0.6665, 0.1662, 0.5636], ["Si", 0.8333, 0.5001, 0.5642], ["Si", 0.0005, 0.8338, 0.5634], ["Si", 0.9999, 0.3334, 0.5638], ["C", 0.1667, 0.5, 0.5493], ["C", 0.3333, 0.8333, 0.5493], ["C", 0.1667, 1.0, 0.5493], ["C", 0.3333, 0.3333, 0.5493], ["C", 0.5, 0.6667, 0.5493], ["C", 0.5, 0.1667, 0.5493], ["C", 0.6667, 0.5, 0.5493], ["C", 0.8333, 0.8333, 0.5493], ["C", 0.6667, 1.0, 0.5493], ["C", 0.8333, 0.3333, 0.5493], ["C", 0.0, 0.6667, 0.5493], ["C", 0.0, 0.1667, 0.5493], ["Si", 0.1667, 0.5, 0.5065], ["Si", 0.3333, 0.8333, 0.5065], ["Si", 0.1667, 1.0, 0.5065], ["Si", 0.3333, 0.3333, 0.5065], ["Si", 0.5, 0.6667, 0.5065], ["Si", 0.5, 0.1667, 0.5065], ["Si", 0.6667, 0.5, 0.5065], ["Si", 0.8333, 0.8333, 0.5065], ["Si", 0.6667, 1.0, 0.5065], ["Si", 0.8333, 0.3333, 0.5065], ["Si", 0.0, 0.6667, 0.5065], ["Si", 0.0, 0.1667, 0.5065], ["C", 0.1667, 0.6667, 0.4922], ["C", 0.3333, 0.0, 0.4922], ["C", 0.1667, 0.1667, 0.4922], ["C", 0.3333, 0.5, 0.4922], ["C", 0.5, 0.8333, 0.4922], ["C", 0.5, 0.3333, 0.4922], ["C", 0.6667, 0.6667, 0.4922], ["C", 0.8333, 0.0, 0.4922], ["C", 0.6667, 0.1667, 0.4922], ["C", 0.8333, 0.5, 0.4922], ["C", 0.0, 0.8333, 0.4922], ["C", 0.0, 0.3333, 0.4922], ["Si", 0.1667, 0.6667, 0.4494], ["Si", 0.3333, 0.0, 0.4494], ["Si", 0.1667, 0.1667, 0.4494], ["Si", 0.3333, 0.5, 0.4494], ["Si", 0.5, 0.8333, 0.4494], ["Si", 0.5, 0.3333, 0.4494], ["Si", 0.6667, 0.6667, 0.4494], ["Si", 0.8333, 0.0, 0.4494], ["Si", 0.6667, 0.1667, 0.4494], ["Si", 0.8333, 0.5, 0.4494], ["Si", 0.0, 0.8333, 0.4494], ["Si", 0.0, 0.3333, 0.4494], ["C", 1.0, 0.5, 0.4353], ["C", 0.1667, 0.8333, 0.4353], ["C", 0.0, 0.0, 0.4353], ["C", 0.1667, 0.3333, 0.4353], ["C", 0.3333, 0.6667, 0.4353], ["C", 0.3333, 0.1667, 0.4353], ["C", 0.5, 0.5, 0.4353], ["C", 0.6667, 0.8333, 0.4353], ["C", 0.5, 1.0, 0.4353], ["C", 0.6667, 0.3333, 0.4353], ["C", 0.8333, 0.6667, 0.4353], ["C", 0.8333, 0.1667, 0.4353], ["Si", 1.0, 0.5, 0.3924], ["Si", 0.1667, 0.8333, 0.3924], ["Si", 0.0, 0.0, 0.3924], ["Si", 0.1667, 0.3333, 0.3924], ["Si", 0.3333, 0.6667, 0.3924], ["Si", 0.3333, 0.1667, 0.3924], ["Si", 0.5, 0.5, 0.3924], ["Si", 0.6667, 0.8333, 0.3924], ["Si", 0.5, 1.0, 0.3924], ["Si", 0.6667, 0.3333, 0.3924], ["Si", 0.8333, 0.6667, 0.3924], ["Si", 0.8333, 0.1667, 0.3924], ["C", 0.1667, 0.6667, 0.3782], ["C", 0.3333, 0.0, 0.3782], ["C", 0.1667, 0.1667, 0.3782], ["C", 0.3333, 0.5, 0.3782], ["C", 0.5, 0.8333, 0.3782], ["C", 0.5, 0.3333, 0.3782], ["C", 0.6667, 0.6667, 0.3782], ["C", 0.8333, 0.0, 0.3782], ["C", 0.6667, 0.1667, 0.3782], ["C", 0.8333, 0.5, 0.3782], ["C", 0.0, 0.8333, 0.3782], ["C", 0.0, 0.3333, 0.3782], ["H", 0.1667, 0.6667, 0.3539], ["H", 0.3333, 0.0, 0.3539], ["H", 0.1667, 0.1667, 0.3539], ["H", 0.3333, 0.5, 0.3539], ["H", 0.5, 0.8333, 0.3539], ["H", 0.5, 0.3333, 0.3539], ["H", 0.6667, 0.6667, 0.3539], ["H", 0.8333, 0.0, 0.3539], ["H", 0.6667, 0.1667, 0.3539], ["H", 0.8333, 0.5, 0.3539], ["H", 0.0, 0.8333, 0.3539], ["H", 0.0, 0.3333, 0.3539], ["Si", 0.0039, 0.5015, 0.0001], ["Si", 0.1695, 0.8338, 0.0013], ["Si", 0.998, 0.9928, 0.9981], ["Si", 0.1641, 0.3279, 0.0025], ["Si", 0.3366, 0.6696, 0.0009], ["Si", 0.3329, 0.1684, 0.9995], ["Si", 0.4991, 0.4998, 0.0018], ["Si", 0.6643, 0.8336, 0.9985], ["Si", 0.5, 1.0, 0.0004], ["Si", 0.6683, 0.3396, 0.9986], ["Si", 0.8334, 0.6652, 0.0011], ["Si", 0.8388, 0.1716, 0.9966], ["C", 0.1693, 0.6676, 0.0146], ["C", 0.3347, 0.0022, 0.0141], ["C", 0.1642, 0.1608, 0.0145], ["C", 0.3318, 0.4998, 0.0146], ["C", 0.5015, 0.8351, 0.015], ["C", 0.5008, 0.3335, 0.0143], ["C", 0.6671, 0.6682, 0.0141], ["C", 0.8337, 0.0014, 0.0117], ["C", 0.6695, 0.1699, 0.0117], ["C", 0.8354, 0.4998, 0.0142], ["C", 0.0009, 0.8311, 0.0145], ["C", 0.9993, 0.3331, 0.0145], ["Si", 0.167, 0.6667, 0.0573], ["Si", 0.3335, 0.0006, 0.057], ["Si", 0.1658, 0.1648, 0.057], ["Si", 0.333, 0.5002, 0.0574], ["Si", 0.5006, 0.8338, 0.0573], ["Si", 0.5003, 0.3331, 0.057], ["Si", 0.6669, 0.6674, 0.057], ["Si", 0.8334, 0.0007, 0.0558], ["Si", 0.6678, 0.1675, 0.056], ["Si", 0.8335, 0.4996, 0.057], ["Si", 0.0002, 0.8333, 0.0571], ["Si", 0.999, 0.3327, 0.0571], ["C", 0.1667, 0.5, 0.0711], ["C", 0.3333, 0.8333, 0.0711], ["C", 0.1667, 1.0, 0.0711], ["C", 0.3333, 0.3333, 0.0711], ["C", 0.5, 0.6667, 0.0711], ["C", 0.5, 0.1667, 0.0711], ["C", 0.6667, 0.5, 0.0711], ["C", 0.8333, 0.8333, 0.0711], ["C", 0.6667, 1.0, 0.0711], ["C", 0.8333, 0.3333, 0.0711], ["C", 0.0, 0.6667, 0.0711], ["C", 0.0, 0.1667, 0.0711], ["Si", 0.1667, 0.5, 0.114], ["Si", 0.3333, 0.8333, 0.114], ["Si", 0.1667, 1.0, 0.114], ["Si", 0.3333, 0.3333, 0.114], ["Si", 0.5, 0.6667, 0.114], ["Si", 0.5, 0.1667, 0.114], ["Si", 0.6667, 0.5, 0.114], ["Si", 0.8333, 0.8333, 0.114], ["Si", 0.6667, 1.0, 0.114], ["Si", 0.8333, 0.3333, 0.114], ["Si", 0.0, 0.6667, 0.114], ["Si", 0.0, 0.1667, 0.114], ["C", 0.1667, 0.6667, 0.1283], ["C", 0.3333, 0.0, 0.1283], ["C", 0.1667, 0.1667, 0.1283], ["C", 0.3333, 0.5, 0.1283], ["C", 0.5, 0.8333, 0.1283], ["C", 0.5, 0.3333, 0.1283], ["C", 0.6667, 0.6667, 0.1283], ["C", 0.8333, 0.0, 0.1283], ["C", 0.6667, 0.1667, 0.1283], ["C", 0.8333, 0.5, 0.1283], ["C", 0.0, 0.8333, 0.1283], ["C", 0.0, 0.3333, 0.1283], ["Si", 0.1667, 0.6667, 0.171], ["Si", 0.3333, 0.0, 0.171], ["Si", 0.1667, 0.1667, 0.171], ["Si", 0.3333, 0.5, 0.171], ["Si", 0.5, 0.8333, 0.171], ["Si", 0.5, 0.3333, 0.171], ["Si", 0.6667, 0.6667, 0.171], ["Si", 0.8333, 0.0, 0.171], ["Si", 0.6667, 0.1667, 0.171], ["Si", 0.8333, 0.5, 0.171], ["Si", 0.0, 0.8333, 0.171], ["Si", 0.0, 0.3333, 0.171], ["C", 1.0, 0.5, 0.1852], ["C", 0.1667, 0.8333, 0.1852], ["C", 0.0, 0.0, 0.1852], ["C", 0.1667, 0.3333, 0.1852], ["C", 0.3333, 0.6667, 0.1852], ["C", 0.3333, 0.1667, 0.1852], ["C", 0.5, 0.5, 0.1852], ["C", 0.6667, 0.8333, 0.1852], ["C", 0.5, 1.0, 0.1852], ["C", 0.6667, 0.3333, 0.1852], ["C", 0.8333, 0.6667, 0.1852], ["C", 0.8333, 0.1667, 0.1852], ["Si", 1.0, 0.5, 0.228], ["Si", 0.1667, 0.8333, 0.228], ["Si", 0.0, 0.0, 0.228], ["Si", 0.1667, 0.3333, 0.228], ["Si", 0.3333, 0.6667, 0.228], ["Si", 0.3333, 0.1667, 0.228], ["Si", 0.5, 0.5, 0.228], ["Si", 0.6667, 0.8333, 0.228], ["Si", 0.5, 1.0, 0.228], ["Si", 0.6667, 0.3333, 0.228], ["Si", 0.8333, 0.6667, 0.228], ["Si", 0.8333, 0.1667, 0.228], ["C", 0.1667, 0.6667, 0.2423], ["C", 0.3333, 0.0, 0.2423], ["C", 0.1667, 0.1667, 0.2423], ["C", 0.3333, 0.5, 0.2423], ["C", 0.5, 0.8333, 0.2423], ["C", 0.5, 0.3333, 0.2423], ["C", 0.6667, 0.6667, 0.2423], ["C", 0.8333, 0.0, 0.2423], ["C", 0.6667, 0.1667, 0.2423], ["C", 0.8333, 0.5, 0.2423], ["C", 0.0, 0.8333, 0.2423], ["C", 0.0, 0.3333, 0.2423], ["H", 0.1667, 0.6667, 0.2665], ["H", 0.3333, 0.0, 0.2665], ["H", 0.1667, 0.1667, 0.2665], ["H", 0.3333, 0.5, 0.2665], ["H", 0.5, 0.8333, 0.2665], ["H", 0.5, 0.3333, 0.2665], ["H", 0.6667, 0.6667, 0.2665], ["H", 0.8333, 0.0, 0.2665], ["H", 0.6667, 0.1667, 0.2665], ["H", 0.8333, 0.5, 0.2665], ["H", 0.0, 0.8333, 0.2665], ["H", 0.0, 0.3333, 0.2665], ["O", 0.9039, 0.6736, 0.7154], ["Hf", 0.5801, 0.9546, 0.7485], ["Hf", 0.5016, 0.6484, 0.9333], ["Hf", 0.0076, 0.7927, 0.9339], ["Hf", 0.1267, 0.0579, 0.8151], ["Ca", 0.0871, 0.6292, 0.8663], ["O", 0.8784, 0.5081, 0.8426], ["Ca", 0.3988, 0.4152, 0.806], ["O", 0.1779, 0.8306, 0.9634], ["O", 0.2178, 0.4993, 0.8623], ["O", 0.6334, 0.6246, 0.7109], ["Hf", 0.6705, 0.1762, 0.687], ["Hf", 0.2911, 0.298, 0.9322], ["O", 0.7172, 0.1055, 0.8902], ["O", 0.6612, 0.1419, 0.8326], ["O", 0.834, 0.1676, 0.6587], ["O", 0.4575, 0.9798, 0.7842], ["O", 0.3851, 0.6208, 0.8125], ["O", 0.8526, 0.6955, 0.6574], ["O", 0.9888, 0.9625, 0.9616], ["Hf", 0.1514, 0.4998, 0.69], ["O", 0.3311, 0.1813, 0.9626], ["O", 0.0745, 0.2193, 0.9094], ["O", 0.6368, 0.2909, 0.7699], ["O", 0.6452, 0.8244, 0.9616], ["O", 0.5649, 0.5251, 0.7679], ["O", 0.9154, 0.9384, 0.7119], ["O", 0.4228, 0.11, 0.8532], ["O", 0.8665, 0.5526, 0.7653], ["O", 0.3346, 0.1777, 0.658], ["Ca", 0.312, 0.1093, 0.7398], ["O", 0.315, 0.6759, 0.66], ["O", 0.7584, 0.0664, 0.7776], ["Ca", 0.6433, 0.1738, 0.9317], ["O", 0.8353, 0.6594, 0.964], ["O", 0.0144, 0.4987, 0.6587], ["Ca", 0.8576, 0.9903, 0.9223], ["O", 0.6201, 0.8781, 0.8456], ["O", 0.4857, 0.4902, 0.6571], ["O", 0.1412, 0.6866, 0.7863], ["O", 0.8544, 0.1899, 0.9585], ["O", 0.1754, 0.7912, 0.9061], ["O", 0.043, 0.9391, 0.9036], ["Hf", 0.6934, 0.4761, 0.7339], ["O", 0.4972, 0.8017, 0.7082], ["Hf", 0.229, 0.9827, 0.8811], ["Hf", 0.8022, 0.3226, 0.862], ["O", 0.6972, 0.702, 0.917], ["O", 0.272, 0.4851, 0.9238], ["Hf", 0.8943, 0.9484, 0.7633], ["O", 0.5777, 0.3668, 0.8277], ["O", 0.3241, 0.16, 0.7921], ["O", 0.7546, 0.0561, 0.7117], ["O", 0.1812, 0.6629, 0.7166], ["O", 0.3404, 0.8059, 0.8477], ["O", 0.4847, 0.3271, 0.7187], ["Hf", 0.0917, 0.2787, 0.8641], ["O", 0.9309, 0.2635, 0.8375], ["O", 0.1748, 0.1792, 0.7093], ["Hf", 0.0531, 0.3805, 0.9336], ["O", 0.4889, 0.9927, 0.9632], ["O", 0.0552, 0.8972, 0.7683], ["Hf", 0.4241, 0.6555, 0.8568], ["O", 0.8271, 0.8643, 0.804], ["Hf", 0.0578, 0.7231, 0.7483], ["Hf", 0.3605, 0.3367, 0.687], ["Hf", 0.9905, 0.1502, 0.6916], ["Ca", 0.8637, 0.3132, 0.7577], ["Hf", 0.5335, 0.9942, 0.8664], ["O", 0.153, 0.309, 0.9658], ["O", 0.4211, 0.7491, 0.7615], ["Hf", 0.3353, 0.7728, 0.8005], ["O", 0.5033, 0.5253, 0.8557], ["O", 0.1581, 0.328, 0.6603], ["Hf", 0.0081, 0.8351, 0.6849], ["O", 0.1876, 0.8958, 0.7143], ["O", 0.4965, 0.9984, 0.6589], ["O", 0.9658, 0.3897, 0.8935], ["O", 0.1742, 0.8391, 0.658], ["O", 0.7548, 0.3395, 0.7159], ["O", 0.672, 0.3598, 0.9612], ["O", 0.3216, 0.4859, 0.7128], ["Hf", 0.484, 0.6179, 0.7407], ["O", 0.487, 0.4401, 0.9118], ["O", 0.3022, 0.1878, 0.896], ["Hf", 0.7034, 0.517, 0.9276], ["Hf", 0.4779, 0.3312, 0.8696], ["O", 0.6557, 0.3471, 0.8925], ["Hf", 0.8019, 0.0341, 0.8231], ["Hf", 0.5207, 0.1819, 0.8041], ["O", 0.6593, 0.3111, 0.6573], ["Hf", 0.346, 0.839, 0.9339], ["O", 0.6811, 0.8276, 0.7478], ["O", 0.4884, 0.0365, 0.7171], ["O", 0.6728, 0.841, 0.6552], ["O", 0.4279, 0.0099, 0.9051], ["O", 0.4533, 0.7692, 0.9029], ["O", 0.4916, 0.4994, 0.9647], ["Ca", 0.7734, 0.5874, 0.8093], ["O", 0.0011, 0.0031, 0.6577], ["O", 0.1326, 0.9076, 0.8417], ["O", 0.0191, 0.503, 0.9632], ["O", 0.029, 0.1308, 0.7849], ["Hf", 0.6953, 0.8294, 0.6977], ["O", 0.8971, 0.6102, 0.9101], ["O", 0.0123, 0.3245, 0.7139], ["Hf", 0.338, 0.8516, 0.6906], ["O", 0.9783, 0.0625, 0.8473], ["O", 0.2461, 0.2521, 0.8412], ["O", 0.3526, 0.6887, 0.9635]]}, "structure_after_r2scan": {"lattice_angstrom": [[9.228, 5.328, 0.0], [-9.228, 5.328, 0.0], [0.0, 0.0, 44.167]], "sites_fractional": [["Si", 0.9998, 0.5001, 0.6216], ["Si", 0.1677, 0.8341, 0.6197], ["Si", 0.0004, 0.0015, 0.6197], ["Si", 0.1643, 0.3325, 0.621], ["Si", 0.3299, 0.6681, 0.6219], ["Si", 0.3343, 0.1688, 0.6208], ["Si", 0.4985, 0.4994, 0.6205], ["Si", 0.6664, 0.8338, 0.6187], ["Si", 0.499, 0.9997, 0.6205], ["Si", 0.6644, 0.3312, 0.6208], ["Si", 0.8342, 0.6701, 0.6208], ["Si", 0.8327, 0.1669, 0.6206], ["C", 0.1652, 0.6669, 0.6064], ["C", 0.3338, 0.0013, 0.6066], ["C", 0.1668, 0.1683, 0.6065], ["C", 0.3305, 0.5011, 0.6074], ["C", 0.4973, 0.8324, 0.6067], ["C", 0.5002, 0.3339, 0.606], ["C", 0.666, 0.6662, 0.6063], ["C", 0.8342, 0.0017, 0.6059], ["C", 0.666, 0.165, 0.6063], ["C", 0.8328, 0.5007, 0.6077], ["C", 0.0018, 0.8355, 0.606], ["C", 0.9991, 0.3332, 0.6067], ["Si", 0.1663, 0.6664, 0.5637], ["Si", 0.3336, 0.0004, 0.5636], ["Si", 0.1667, 0.1672, 0.5636], ["Si", 0.3323, 0.5002, 0.564], ["Si", 0.4988, 0.8328, 0.5637], ["Si", 0.5001, 0.3333, 0.5636], ["Si", 0.6665, 0.6659, 0.5636], ["Si", 0.8338, 0.0007, 0.5633], ["Si", 0.6664, 0.166, 0.5636], ["Si", 0.8332, 0.5001, 0.5642], ["Si", 0.0005, 0.8337, 0.5634], ["Si", 0.9998, 0.3332, 0.5638], ["C", 0.1667, 0.5, 0.5493], ["C", 0.3333, 0.8333, 0.5493], ["C", 0.1667, 1.0, 0.5493], ["C", 0.3333, 0.3333, 0.5493], ["C", 0.5, 0.6667, 0.5493], ["C", 0.5, 0.1667, 0.5493], ["C", 0.6667, 0.5, 0.5493], ["C", 0.8333, 0.8333, 0.5493], ["C", 0.6667, 1.0, 0.5493], ["C", 0.8333, 0.3333, 0.5493], ["C", 0.0, 0.6667, 0.5493], ["C", 0.0, 0.1667, 0.5493], ["Si", 0.1667, 0.5, 0.5065], ["Si", 0.3333, 0.8333, 0.5065], ["Si", 0.1667, 1.0, 0.5065], ["Si", 0.3333, 0.3333, 0.5065], ["Si", 0.5, 0.6667, 0.5065], ["Si", 0.5, 0.1667, 0.5065], ["Si", 0.6667, 0.5, 0.5065], ["Si", 0.8333, 0.8333, 0.5065], ["Si", 0.6667, 1.0, 0.5065], ["Si", 0.8333, 0.3333, 0.5065], ["Si", 0.0, 0.6667, 0.5065], ["Si", 0.0, 0.1667, 0.5065], ["C", 0.1667, 0.6667, 0.4922], ["C", 0.3333, 0.0, 0.4922], ["C", 0.1667, 0.1667, 0.4922], ["C", 0.3333, 0.5, 0.4922], ["C", 0.5, 0.8333, 0.4922], ["C", 0.5, 0.3333, 0.4922], ["C", 0.6667, 0.6667, 0.4922], ["C", 0.8333, 0.0, 0.4922], ["C", 0.6667, 0.1667, 0.4922], ["C", 0.8333, 0.5, 0.4922], ["C", 0.0, 0.8333, 0.4922], ["C", 0.0, 0.3333, 0.4922], ["Si", 0.1667, 0.6667, 0.4494], ["Si", 0.3333, 0.0, 0.4494], ["Si", 0.1667, 0.1667, 0.4494], ["Si", 0.3333, 0.5, 0.4494], ["Si", 0.5, 0.8333, 0.4494], ["Si", 0.5, 0.3333, 0.4494], ["Si", 0.6667, 0.6667, 0.4494], ["Si", 0.8333, 0.0, 0.4494], ["Si", 0.6667, 0.1667, 0.4494], ["Si", 0.8333, 0.5, 0.4494], ["Si", 0.0, 0.8333, 0.4494], ["Si", 0.0, 0.3333, 0.4494], ["C", 1.0, 0.5, 0.4353], ["C", 0.1667, 0.8333, 0.4353], ["C", 0.0, 0.0, 0.4353], ["C", 0.1667, 0.3333, 0.4353], ["C", 0.3333, 0.6667, 0.4353], ["C", 0.3333, 0.1667, 0.4353], ["C", 0.5, 0.5, 0.4353], ["C", 0.6667, 0.8333, 0.4353], ["C", 0.5, 1.0, 0.4353], ["C", 0.6667, 0.3333, 0.4353], ["C", 0.8333, 0.6667, 0.4353], ["C", 0.8333, 0.1667, 0.4353], ["Si", 1.0, 0.5, 0.3924], ["Si", 0.1667, 0.8333, 0.3924], ["Si", 0.0, 0.0, 0.3924], ["Si", 0.1667, 0.3333, 0.3924], ["Si", 0.3333, 0.6667, 0.3924], ["Si", 0.3333, 0.1667, 0.3924], ["Si", 0.5, 0.5, 0.3924], ["Si", 0.6667, 0.8333, 0.3924], ["Si", 0.5, 1.0, 0.3924], ["Si", 0.6667, 0.3333, 0.3924], ["Si", 0.8333, 0.6667, 0.3924], ["Si", 0.8333, 0.1667, 0.3924], ["C", 0.1667, 0.6667, 0.3782], ["C", 0.3333, 0.0, 0.3782], ["C", 0.1667, 0.1667, 0.3782], ["C", 0.3333, 0.5, 0.3782], ["C", 0.5, 0.8333, 0.3782], ["C", 0.5, 0.3333, 0.3782], ["C", 0.6667, 0.6667, 0.3782], ["C", 0.8333, 0.0, 0.3782], ["C", 0.6667, 0.1667, 0.3782], ["C", 0.8333, 0.5, 0.3782], ["C", 0.0, 0.8333, 0.3782], ["C", 0.0, 0.3333, 0.3782], ["H", 0.1667, 0.6667, 0.3539], ["H", 0.3333, 0.0, 0.3539], ["H", 0.1667, 0.1667, 0.3539], ["H", 0.3333, 0.5, 0.3539], ["H", 0.5, 0.8333, 0.3539], ["H", 0.5, 0.3333, 0.3539], ["H", 0.6667, 0.6667, 0.3539], ["H", 0.8333, 0.0, 0.3539], ["H", 0.6667, 0.1667, 0.3539], ["H", 0.8333, 0.5, 0.3539], ["H", 0.0, 0.8333, 0.3539], ["H", 0.0, 0.3333, 0.3539], ["Si", 0.0034, 0.5006, 0.0], ["Si", 0.1688, 0.8328, 0.0013], ["Si", 0.9976, 0.9918, 0.998], ["Si", 0.1636, 0.3268, 0.0023], ["Si", 0.3358, 0.6686, 0.0009], ["Si", 0.3324, 0.1676, 0.9996], ["Si", 0.4988, 0.4986, 0.0017], ["Si", 0.6635, 0.8323, 0.9985], ["Si", 0.499, 0.9986, 0.0004], ["Si", 0.6675, 0.338, 0.9986], ["Si", 0.8323, 0.6639, 0.0009], ["Si", 0.8379, 0.1701, 0.9967], ["C", 0.1686, 0.6667, 0.0145], ["C", 0.334, 0.0013, 0.014], ["C", 0.1638, 0.1602, 0.0144], ["C", 0.3314, 0.4987, 0.0144], ["C", 0.501, 0.8342, 0.0149], ["C", 0.5003, 0.3327, 0.0143], ["C", 0.6666, 0.6672, 0.0141], ["C", 0.8333, 0.0002, 0.0116], ["C", 0.6686, 0.1685, 0.0116], ["C", 0.8349, 0.4989, 0.0141], ["C", 0.0003, 0.83, 0.0143], ["C", 0.9991, 0.3325, 0.0143], ["Si", 0.1669, 0.6665, 0.0572], ["Si", 0.3333, 0.0004, 0.057], ["Si", 0.1656, 0.1646, 0.0569], ["Si", 0.3329, 0.5, 0.0572], ["Si", 0.5004, 0.8336, 0.0572], ["Si", 0.5002, 0.3329, 0.0569], ["Si", 0.6668, 0.6671, 0.0569], ["Si", 0.8334, 0.0004, 0.0558], ["Si", 0.6675, 0.1672, 0.056], ["Si", 0.8335, 0.4994, 0.0569], ["Si", 0.0001, 0.8329, 0.057], ["Si", 0.999, 0.3326, 0.057], ["C", 0.1667, 0.5, 0.0711], ["C", 0.3333, 0.8333, 0.0711], ["C", 0.1667, 1.0, 0.0711], ["C", 0.3333, 0.3333, 0.0711], ["C", 0.5, 0.6667, 0.0711], ["C", 0.5, 0.1667, 0.0711], ["C", 0.6667, 0.5, 0.0711], ["C", 0.8333, 0.8333, 0.0711], ["C", 0.6667, 1.0, 0.0711], ["C", 0.8333, 0.3333, 0.0711], ["C", 0.0, 0.6667, 0.0711], ["C", 0.0, 0.1667, 0.0711], ["Si", 0.1667, 0.5, 0.114], ["Si", 0.3333, 0.8333, 0.114], ["Si", 0.1667, 1.0, 0.114], ["Si", 0.3333, 0.3333, 0.114], ["Si", 0.5, 0.6667, 0.114], ["Si", 0.5, 0.1667, 0.114], ["Si", 0.6667, 0.5, 0.114], ["Si", 0.8333, 0.8333, 0.114], ["Si", 0.6667, 1.0, 0.114], ["Si", 0.8333, 0.3333, 0.114], ["Si", 0.0, 0.6667, 0.114], ["Si", 0.0, 0.1667, 0.114], ["C", 0.1667, 0.6667, 0.1283], ["C", 0.3333, 0.0, 0.1283], ["C", 0.1667, 0.1667, 0.1283], ["C", 0.3333, 0.5, 0.1283], ["C", 0.5, 0.8333, 0.1283], ["C", 0.5, 0.3333, 0.1283], ["C", 0.6667, 0.6667, 0.1283], ["C", 0.8333, 0.0, 0.1283], ["C", 0.6667, 0.1667, 0.1283], ["C", 0.8333, 0.5, 0.1283], ["C", 0.0, 0.8333, 0.1283], ["C", 0.0, 0.3333, 0.1283], ["Si", 0.1667, 0.6667, 0.171], ["Si", 0.3333, 0.0, 0.171], ["Si", 0.1667, 0.1667, 0.171], ["Si", 0.3333, 0.5, 0.171], ["Si", 0.5, 0.8333, 0.171], ["Si", 0.5, 0.3333, 0.171], ["Si", 0.6667, 0.6667, 0.171], ["Si", 0.8333, 0.0, 0.171], ["Si", 0.6667, 0.1667, 0.171], ["Si", 0.8333, 0.5, 0.171], ["Si", 0.0, 0.8333, 0.171], ["Si", 0.0, 0.3333, 0.171], ["C", 1.0, 0.5, 0.1852], ["C", 0.1667, 0.8333, 0.1852], ["C", 0.0, 0.0, 0.1852], ["C", 0.1667, 0.3333, 0.1852], ["C", 0.3333, 0.6667, 0.1852], ["C", 0.3333, 0.1667, 0.1852], ["C", 0.5, 0.5, 0.1852], ["C", 0.6667, 0.8333, 0.1852], ["C", 0.5, 1.0, 0.1852], ["C", 0.6667, 0.3333, 0.1852], ["C", 0.8333, 0.6667, 0.1852], ["C", 0.8333, 0.1667, 0.1852], ["Si", 1.0, 0.5, 0.228], ["Si", 0.1667, 0.8333, 0.228], ["Si", 0.0, 0.0, 0.228], ["Si", 0.1667, 0.3333, 0.228], ["Si", 0.3333, 0.6667, 0.228], ["Si", 0.3333, 0.1667, 0.228], ["Si", 0.5, 0.5, 0.228], ["Si", 0.6667, 0.8333, 0.228], ["Si", 0.5, 1.0, 0.228], ["Si", 0.6667, 0.3333, 0.228], ["Si", 0.8333, 0.6667, 0.228], ["Si", 0.8333, 0.1667, 0.228], ["C", 0.1667, 0.6667, 0.2423], ["C", 0.3333, 0.0, 0.2423], ["C", 0.1667, 0.1667, 0.2423], ["C", 0.3333, 0.5, 0.2423], ["C", 0.5, 0.8333, 0.2423], ["C", 0.5, 0.3333, 0.2423], ["C", 0.6667, 0.6667, 0.2423], ["C", 0.8333, 0.0, 0.2423], ["C", 0.6667, 0.1667, 0.2423], ["C", 0.8333, 0.5, 0.2423], ["C", 0.0, 0.8333, 0.2423], ["C", 0.0, 0.3333, 0.2423], ["H", 0.1667, 0.6667, 0.2665], ["H", 0.3333, 0.0, 0.2665], ["H", 0.1667, 0.1667, 0.2665], ["H", 0.3333, 0.5, 0.2665], ["H", 0.5, 0.8333, 0.2665], ["H", 0.5, 0.3333, 0.2665], ["H", 0.6667, 0.6667, 0.2665], ["H", 0.8333, 0.0, 0.2665], ["H", 0.6667, 0.1667, 0.2665], ["H", 0.8333, 0.5, 0.2665], ["H", 0.0, 0.8333, 0.2665], ["H", 0.0, 0.3333, 0.2665], ["O", 0.9022, 0.6691, 0.7148], ["Hf", 0.5757, 0.9502, 0.7487], ["Hf", 0.499, 0.646, 0.9337], ["Hf", 0.0044, 0.7884, 0.934], ["Hf", 0.1274, 0.0569, 0.8153], ["Ca", 0.0834, 0.6211, 0.8675], ["O", 0.8789, 0.5002, 0.8422], ["Ca", 0.4031, 0.413, 0.8062], ["O", 0.1761, 0.8286, 0.9634], ["O", 0.2134, 0.4926, 0.8617], ["O", 0.6319, 0.6221, 0.7104], ["Hf", 0.6686, 0.1736, 0.6865], ["Hf", 0.288, 0.2927, 0.9323], ["O", 0.7137, 0.0999, 0.8903], ["O", 0.6566, 0.1338, 0.8328], ["O", 0.8328, 0.1665, 0.6585], ["O", 0.4501, 0.9713, 0.7847], ["O", 0.3836, 0.6148, 0.8126], ["O", 0.8517, 0.6965, 0.6573], ["O", 0.9882, 0.9605, 0.9614], ["Hf", 0.1504, 0.4972, 0.6893], ["O", 0.3299, 0.1785, 0.9626], ["O", 0.0705, 0.2143, 0.9096], ["O", 0.6336, 0.2761, 0.7696], ["O", 0.6443, 0.8221, 0.9616], ["O", 0.5622, 0.5173, 0.7668], ["O", 0.9121, 0.9345, 0.7118], ["O", 0.4196, 0.105, 0.8533], ["O", 0.8615, 0.5462, 0.7648], ["O", 0.3332, 0.1755, 0.6575], ["Ca", 0.316, 0.1088, 0.7393], ["O", 0.315, 0.6742, 0.6597], ["O", 0.7539, 0.0581, 0.7779], ["Ca", 0.6416, 0.1698, 0.932], ["O", 0.8324, 0.6569, 0.9637], ["O", 0.0138, 0.4976, 0.6582], ["Ca", 0.8531, 0.9846, 0.9228], ["O", 0.6159, 0.8705, 0.846], ["O", 0.4858, 0.4894, 0.6568], ["O", 0.1379, 0.6747, 0.785], ["O", 0.8528, 0.1879, 0.9586], ["O", 0.1718, 0.787, 0.9064], ["O", 0.0367, 0.9319, 0.9032], ["Hf", 0.6937, 0.4758, 0.7326], ["O", 0.4952, 0.7991, 0.7082], ["Hf", 0.2243, 0.977, 0.8813], ["Hf", 0.799, 0.3154, 0.8621], ["O", 0.6925, 0.697, 0.9167], ["O", 0.2702, 0.4806, 0.9237], ["Hf", 0.8886, 0.9399, 0.7636], ["O", 0.5772, 0.3617, 0.8276], ["O", 0.3231, 0.1573, 0.7917], ["O", 0.7515, 0.0538, 0.7117], ["O", 0.1793, 0.6597, 0.716], ["O", 0.3372, 0.7999, 0.8476], ["O", 0.486, 0.3232, 0.7172], ["Hf", 0.0876, 0.2719, 0.8643], ["O", 0.9262, 0.2544, 0.8377], ["O", 0.174, 0.1759, 0.7088], ["Hf", 0.0499, 0.3757, 0.934], ["O", 0.4876, 0.99, 0.9631], ["O", 0.0464, 0.8857, 0.7683], ["Hf", 0.4209, 0.6489, 0.857], ["O", 0.8167, 0.8535, 0.804], ["Hf", 0.0546, 0.7167, 0.7477], ["Hf", 0.36, 0.3345, 0.6862], ["Hf", 0.9894, 0.147, 0.6915], ["Ca", 0.8619, 0.309, 0.7571], ["Hf", 0.5286, 0.987, 0.8667], ["O", 0.1506, 0.3055, 0.9656], ["O", 0.4198, 0.7443, 0.7616], ["Hf", 0.3299, 0.7636, 0.8004], ["O", 0.499, 0.518, 0.8556], ["O", 0.1582, 0.327, 0.6598], ["Hf", 0.0079, 0.8348, 0.6847], ["O", 0.1855, 0.8928, 0.7144], ["O", 0.4947, 0.9962, 0.6586], ["O", 0.963, 0.384, 0.8935], ["O", 0.1728, 0.8374, 0.6577], ["O", 0.7542, 0.3373, 0.7154], ["O", 0.6702, 0.3559, 0.9612], ["O", 0.3218, 0.484, 0.712], ["Hf", 0.4824, 0.6136, 0.7404], ["O", 0.484, 0.432, 0.9118], ["O", 0.296, 0.1825, 0.8956], ["Hf", 0.6996, 0.5125, 0.9278], ["Hf", 0.4752, 0.3247, 0.8698], ["O", 0.6536, 0.3416, 0.8925], ["Hf", 0.7976, 0.0257, 0.8234], ["Hf", 0.5182, 0.1752, 0.8041], ["O", 0.6576, 0.3086, 0.6572], ["Hf", 0.3427, 0.8361, 0.9345], ["O", 0.6774, 0.8226, 0.7474], ["O", 0.4853, 0.0326, 0.7171], ["O", 0.6723, 0.8418, 0.6551], ["O", 0.4236, 0.0056, 0.9052], ["O", 0.4496, 0.7656, 0.903], ["O", 0.4924, 0.4975, 0.9645], ["Ca", 0.7771, 0.5863, 0.8099], ["O", 0.0014, 0.003, 0.6575], ["O", 0.1317, 0.9048, 0.8414], ["O", 0.0183, 0.5014, 0.963], ["O", 0.0223, 0.1209, 0.7858], ["Hf", 0.6922, 0.8268, 0.6974], ["O", 0.8928, 0.6063, 0.9098], ["O", 0.0117, 0.3226, 0.7134], ["Hf", 0.3365, 0.8492, 0.6902], ["O", 0.9762, 0.0558, 0.8473], ["O", 0.2435, 0.2488, 0.8406], ["O", 0.3504, 0.6856, 0.9634]]}, "definitions": "The barrier for holes is the channel's valence edge less the insulator's, and that for electrons is the insulator's conduction edge less the channel's. By our own rule, the glass's valence edge passes over one filled level for every 20 anions, which in oxides usually puts it 0.2 to 0.7 eV under the highest, and with nitrogen can put it further. Its conduction edge passes over up to as many empty levels that are spread over fewer than ten atoms.", "run_times": ["r²SCAN and HSE06 on the channel's crystal (8 atoms): 8 s on 16 vCPUs (Intel Xeon).", "melt, quench and vibrations of the glass with PET-MAD, 6 runs (98 atoms): 2,226 to 2,984 s each on 4 vCPUs (AMD EPYC).", "r²SCAN relaxation of the glass in the DFT code, 6 runs (98 atoms): 132 to 1,008 s each on 16 vCPUs (AMD EPYC, Intel Xeon).", "levels of the glass in the DFT code, once with HSE06 and twice with dielectric-dependent PBE0, 6 runs (98 atoms): 414 to 530 s each on 16 vCPUs (AMD EPYC).", "melt and quench of the insulator on the channel with PET-MAD, 10 runs (278 atoms): 1,299 to 1,849 s each on 16 vCPUs (AMD EPYC).", "r²SCAN relaxation of the stack in the DFT code, 10 runs (374 atoms): 225 to 592 s each on 16 vCPUs (AMD EPYC, Intel Xeon)."]}